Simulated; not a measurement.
{"formula": "BiClF8", "space_group": "P-1", "property": "spin–orbit splittings at the band edges", "method": {"name": "r²SCAN with spin–orbit coupling", "program": "dft", "known_error": "In our tests on 11 semiconductors with no atom heavier than tellurium, r²SCAN's split-off energies were typically 5% under the measured ones (in Carrier and Wei, arXiv:cond-mat/0403409), while its gaps are usually too narrow, and its spin splittings have had only one test against measurement (Sakano et al., arXiv:1205.3005)."}, "notes": ["The bands, and so the gap, were made self-consistent with spin–orbit coupling, with no atom moved.", "The crystal has an inversion, which with time reversal keeps every level twofold, so no band's spins are split.", "Coordinates of k are in the reciprocal axes of the conventional cell.", "The remaining notes are on the crystal's structure and ground state.", "In a crystal of molecules, the gap in r²SCAN+rVV10 was typically 35 to 45% narrower than by G₀W₀ in our tests."], "structure": {"cell": {"a": 4.977, "b": 5.603, "c": 10.433, "alpha": 91.2, "beta": 96.14, "gamma": 93.53}, "sites": [["Bi", "1a", 0, 0, 0], ["Bi", "1b", 0, 0, 0.5], ["Cl", "2i", 0.4292, 0.4003, 0.253], ["F", "2i", 0.1103, 0.7134, 0.4099], ["F", "2i", 0.1205, 0.2167, 0.3565], ["F", "2i", 0.1825, 0.8345, 0.1476], ["F", "2i", 0.1908, 0.3238, 0.0669], ["F", "2i", 0.2971, 0.9395, 0.8936], ["F", "2i", 0.3579, 0.0431, 0.605], ["F", "2i", 0.3572, 0.4623, 0.8274], ["F", "2i", 0.3993, 0.5459, 0.6103]], "relaxed_in": "r²SCAN+rVV10", "starting_structure": "a measured one from the Crystallography Open Database"}, "values": {"r²SCAN_gap_without_the_coupling_eV": 2.94, "r²SCAN_gap_with_the_coupling_eV": 2.97, "valence_top_at": "near k = (0.1, 0.13, 0.29)", "conduction_bottom_at": "Γ", "valence_spin_splitting_meV": 0, "valence_spin_splitting_coefficient_α_eV_Å": 0, "conduction_spin_splitting_meV": 0, "conduction_spin_splitting_coefficient_α_eV_Å": 0}, "ground_state": {"method": "r²SCAN+rVV10", "program": "dft", "energy_above_hull_meV_per_atom": 0, "magnetic_order": "none"}, "notes_on_the_results": {"notes": ["Without the coupling, neither edge is a threefold level that lies clear of the other bands, so no split-off energy is given.", "The remaining notes are on the crystal's structure and ground state.", "Its volume ends 6% smaller than in the measured structure from which it began. The calculation leaves out thermal and zero-point expansion.", "An estimate puts this formula's other structure higher. It rests on a stored DFT result in the DFT code's r²SCAN, shifted by a fit to the scale of the DFT code's r²SCAN+rVV10. Only the shift depends on a structure that a learned potential relaxed."]}, "run_times": {"this_property": ["r²SCAN single point (20 atoms, 32 k-points): 13 s on 4 vCPUs (AMD EPYC).", "r²SCAN single point (20 atoms, 144 k-points): 13 s on 16 vCPUs (AMD EPYC).", "r²SCAN single point with band energies, 2 runs (20 atoms, 32 k-points): 7 s (bands at 23 k-points) and 12 s (bands at 127 k-points) on 16 vCPUs (AMD EPYC).", "r²SCAN+SOC single point with band energies (20 atoms, 32 k-points, with a search for the band edges over many further k-points): 21 s on 16 vCPUs (AMD EPYC).", "Together these used 15 vCPU-minutes."]}}